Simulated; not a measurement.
{"formula": "Mg2IrGe2", "space_group": "P4/mbm", "property": "optical response and colour of a metal", "method": {"name": "r²SCAN", "program": "dft", "known_error": "In our tests on 21 metals, its reflectance near 633 nm missed the measured one by 4 percentage points in the median, but by 19 to 28 in copper, TiN and AuAl₂, and in an earlier test by 38 in VN."}, "notes": ["The spectrum is that of independent particles, without local fields or spin–orbit coupling. The free electrons' damping isn't calculated, but taken as 0.1 eV. The transitions between bands are smeared by 0.1 eV, and their lifetimes, which would smooth peaks and dips, are left out.", "A reflectance is a flat surface's at normal incidence, and the colour is that of its mirror reflection in daylight. They and ε are means over polarisations. The film is free-standing and has that mean ε, and the sunlight is AM1.5G. The sphere is far smaller than the wavelength, and a value for a range is a mean over photon energy.", "The lowest plasmon is taken as the first energy at which ε₁ rises through zero with an ε₂ under 2, or under 5 if that zero is sharp. The strongest peak of energy loss can lie far higher."], "values": {"unscreened_plasma_energy_of_free_electrons_eV": 3.81, "least_unscreened_plasma_energy_over_polarisations_eV": 3.24, "polarisation_of_plasmon_and_onset": "along c", "lowest_plasmon_eV": 1.09, "interband_onset_eV": 0.78, "width_of_clear_window_above_plasmon_eV": 0.0, "reflectance_percent": {"450 nm": 45, "550 nm": 44, "633 nm": 43, "650 nm": 43}, "permittivity_at_633_nm": {"ε1": 11, "ε2": 14}, "interband_ε2": {"0.5 eV": 12, "0.75 eV": 7.3, "1 eV": 6.4, "1.25 eV": 8.3, "1.5 eV": 11, "2 eV": 14, "3 eV": 11, "5 eV": 12}, "colour_CIELAB": {"L*": 72, "a*": 0, "b*": -1, "C*": 1}, "sunlight_absorbed_by_an_opaque_piece_percent": 55, "daylight_through_a_10_nm_film_percent": 29, "width_of_hyperbolic_range_eV": 0.0, "absorption_of_a_small_sphere_in_water_um2_per_um3": {"400 to 700 nm": 12, "700 to 1350 nm": 5.9}, "mean_interband_ε2_from_800_to_2500_nm": 8.7}, "structure": {"cell": {"a": 6.393, "c": 4.172}, "sites": [["Mg", "4g", 0.1775, 0.6775, 0], ["Ir", "2b", 0, 0, 0.5], ["Ge", "4h", 0.3644, 0.8644, 0.5]], "relaxed_in": "r²SCAN", "starting_structure": "a calculated one from the Open Quantum Materials Database"}, "ground_state": {"method": "r²SCAN", "program": "dft", "energy_above_hull_meV_per_atom": 26, "magnetic_order": "none"}, "notes_on_the_results": {"notes": ["The free electrons' plasma energy is 3.81 eV (3.2 across c and 4.7 along c). The plasmon is given for light polarised along c, where the crystal conducts best. With the transitions between bands, the lowest plasmon lies at 1.09 eV, where that polarisation's ε₁ rises through zero and ε₂, with the free electrons' part, is 4.4. With such a loss a zero counts only if its width is under a fifth of its energy, and this one's width is 0.20 eV, which depends on the assumed damping. By axis, the lowest plasmons are: none under 8 eV (a zero at 0.76 eV is too damped) across c and 1.09 eV along c.", "Up to 8 eV, the mean ε₂ of the transitions between bands has local peaks of 13 at 0.6 eV, 15 at 2.5 eV and 23 at 3.8 eV. For light polarised along c, the ε₂ of the transitions between bands first reaches 1 at 0.78 eV. It is over 1 at the plasmon, so no clear window, in which it would stay under 1, opens there.", "Between 0.5 and 5 eV, a small sphere of it in water absorbs with its most prominent peak at 1.02 eV, where its cross-section for each volume is 12 μm² per μm³ and ε is −3.4 + 4.0i for the polarisation that absorbs most. By 5 eV that cross-section has risen further, to 45. The sphere's plasmon needs ε₁ near −3.5 and a small ε₂.", "From 5.12 eV to 6.89 eV, ε₁ is negative for one polarisation and positive for another, and that is the widest of several such stretches. But to count as hyperbolic it has to be larger in size than ε₂ in both, and no such range is 0.05 eV wide. Within that stretch it comes nearest at 6.46 eV, where ε is −4.4 + 8.4i across c and 3.5 + 6.8i along c."]}, "run_times": {"this_property": ["r²SCAN single point with independent-particle optics (10 atoms, 350 k-points, 175-point k-mesh for the optics, 127 bands, k·p interpolation between the k-points): 69 s on 4 vCPUs (AMD EPYC)."]}}